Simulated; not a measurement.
{"subject": "Diffusion of one In adatom on θ-TaN(0001), with a full layer of NH in the places of the next N", "series": ["Adatoms on θ-TaN(0001), with a full layer of NH in the places of the next N, in which the adatom changes"], "substrate": "The cell has Ta₄₈H₁₂N₄₈ and one adatom, in 10.15 × 10.15 Å at 120°, and is 26.4 Å high. The slab was cut from the bulk crystal, with 7 atomic layers, and Ta outermost on both sides before its top was covered. The lowest 3 are held at the bulk's places. Its lattice constants are r²SCAN+rVV10's. θ-TaN has the structure of WC, and isn't the usual hexagonal phase, ε. Barrier films are mostly cubic or amorphous. The full, ordered layer is an idealised ending. The clean slab was relaxed in each semilocal method, also from one random shake, which found nothing lower by over 0.02 eV.", "method": {"rev-vdW-DF2": "Plane-wave PAW in the DFT code, with a cutoff of 510 eV (the middle of a smooth one), 3 × 3 k-points centred on Γ, Gaussian smearing of 0.15 eV extrapolated to zero, and a dipole correction. Sites and saddles were run without spin, unless a test of each found a lower magnetic state. Each site and saddle is converged to 0.03 eV/Å on DFT's own forces, and each saddle's DFT curvature along its path is negative or nearly zero, unless a doubt says otherwise. Forces had an SCF tolerance of 1e-6 eV an atom, which is looser than the default. Each energy had the default, and the program's search for lower electronic states. In a magnetic slab that search keeps the order of the slab's moments.", "r²SCAN+rVV10": "Converged in the same way in the same cell, with a cutoff of 510 eV. Its points began at rev-vdW-DF2's, and it had no search of its own for other sites or paths.", "RPBE": "Converged in the same way in the same cell, with a cutoff of 510 eV. Its points began at rev-vdW-DF2's, and it had no search of its own for other sites or paths.", "search": "The learned potential PET-MAD-S v1.6.0 and then PET-OMat-S v1.0.0, corrected to this case's 13 rev-vdW-DF2 points, proposed the structures. From 6 unlike places it found 3 sites and traced 1 path between sites. Exchange with the surface's atoms isn't covered. Every energy here is DFT's, but which sites a saddle joins, and the stability of each point in other directions, rest on that corrected potential. Two uncorrected potentials also relaxed starts on and between the surface's caps, and gave no new low site.", "left_out": "The energies have no zero-point or thermal part, and no spin–orbit coupling. The cell is neutral, and the surface has no defects but those named."}, "known_errors": ["Against 87 measured barriers on flat faces, mostly of metals, r²SCAN+rVV10's median error is 26% (0.08 eV), more often too high than too low, which misses our mark of 20%. Between cases that share an adatom or a substrate and differ by over 0.1 eV, it has the right order in 169 of 186 pairs, with a mean error of 47% of the mean difference. The measurements have errors too, and those of different laboratories sometimes differ severalfold. Only 9 of them aren't on metals (Ge(001), Si(001), TiO2(110), graphene), and there the median error is 31% (0.09 eV), or 26% in PBEsol.", "Against 26 measured adsorption energies of metal atoms, nearly all on metals, r²SCAN+rVV10's median error is 26% (0.53 eV; always guessing the measured median gives 15%), and it binds too strongly in 21. That misses our mark of 10%.", "A harder search from other starts, begun on another potential, was made for 19 random cases of this sort (4 slower ones, on the less symmetric faces above all, had not ended, and may do worse). It changed 1 of 18 barriers by over 0.03 eV (+0.12 eV), and 3 more had a value in only one of the searches. Rearranged structures are only met by chance, and it met one over 0.1 eV below the usual search's lowest in 4 of those cases. In one its lowest site was 0.1 eV (3%) lower.", "Thicker or wider slabs of this sort weren't tried with an adatom."], "meanings": "An adsorption energy is from the clean slab and the free atom, and is negative where the atom binds. A barrier for hopping is the highest saddle on the lowest route that was found from the adatom's lowest site to a copy of it, less that site's energy. A structure counts as rearranged, and not as a site, if an atom of the slab has left its place, or if the adatom lies over 2 Å below where it would touch the slab from above (by covalent radii). Hydrogen isn't counted in that height, and at a site the hydrogens may have turned, and one may have left its atom, by up to 4.2 Å.", "doubts": ["Some of these results are doubtful; see the notes after them."], "energies_eV": {"barrier for hopping, in the easiest direction": {"rev-vdW-DF2": 0.099, "r²SCAN+rVV10": 0.138, "RPBE": 0.074}, "adsorption energy": {"rev-vdW-DF2": -1.882, "r²SCAN+rVV10": -2.137, "RPBE": -1.174}, "adsorption energy in a structure with a surface bond to H opened": {"rev-vdW-DF2": -0.622, "r²SCAN+rVV10": -0.7, "RPBE": -0.039}}, "agreement_between_methods": ["The barrier for hopping spans 0.064 eV among these 3 methods, or 62% of their mean size.", "The adsorption energy spans 0.963 eV among these 3 methods, or 56% of their mean size.", "The adsorption energy in a structure with a surface bond to H opened spans 0.661 eV among these 3 methods, or 146% of their mean size.", "They agree on the sign of each energy that more than one of them gives."], "rates_per_second": {"about": "At 25, 100, 250 and 400 °C, for crossing one copy of that saddle from the site that its barrier counts from, by transition-state theory with no tunnelling or recrossing. Every method takes rev-vdW-DF2's prefactors, which treat the adatom alone, on a held slab, as a quantum harmonic oscillator. The prefactors haven't been checked against measurements, and an error of 0.1 eV in a barrier changes a rate 49-fold at 25 °C and 5.6-fold at 400 °C.", "hopping, in the easiest direction": {"prefactor": "2.0e12, 2.0e12, 2.0e12, 2.0e12 (from vibrations of 2.5, 2.5 and 3.8 THz at the site, and 3.2 and 3.9 THz across the saddle)", "note": "The barrier is under 3 kT from 25 °C in RPBE, and from 250 °C in rev-vdW-DF2, and from 400 °C in r²SCAN+rVV10. The motion is then no longer by separate hops, and the rate is only a scale.", "rev-vdW-DF2": "4.2e10, 9.2e10, 2.2e11, 3.6e11", "r²SCAN+rVV10": "9.3e9, 2.7e10, 9.3e10, 1.8e11", "RPBE": "1.1e11, 2.0e11, 3.9e11, 5.6e11", "fastest_over_slowest": "12, 7.3, 4.1, 3"}}, "routes_in_rev-vdW-DF2": {"barrier for hopping, in the easiest direction": "Routes of this height span the whole plane. On the corrected potential one of them has 2 moves, of 1.7 and 1.7 Å, and advances by (0.0, -2.9) Å."}, "sites_and_saddles_in_rev-vdW-DF2": {"lowest site": {"nearest_neighbours_A": "3 N at 2.42, 1 H at 2.48, 2 H at 2.49, 3 Ta at 3.46", "height_over_the_clean_slab's_outermost_atom_A": 0.78, "most_displaced_atom_of_the_slab": "H, by 0.64 Å", "adatom's_Bader_charge_e": 0.62, "adatom's_Hirshfeld_moment_muB": 0.0, "change_in_the_work_function_eV": 0.23, "atoms_around_the_adatom_A": "In 0.00 0.00 0.00; N -0.85 -1.47 -1.72; N 1.70 0.00 -1.72; N -0.85 1.48 -1.72; H -1.16 2.01 -0.90; H -1.16 -2.01 -0.90; H 2.32 0.00 -0.90; Ta 0.85 -1.47 -3.01; Ta -1.70 0.00 -3.01; Ta 0.85 1.47 -3.01; H -3.43 0.00 -0.76; H 1.72 -2.97 -0.76; H 1.72 2.97 -0.76; N -3.40 0.00 -1.78; N 1.70 -2.94 -1.78; N 1.70 2.94 -1.78"}, "saddle of the hop": {"energy_over_the_lowest_site_eV": 0.099, "nearest_neighbours_A": "2 N at 2.35, 1 H at 2.43, 1 H at 2.44, 1 H at 2.85, 1 H at 2.86, 1 N at 3.18, 1 N at 3.19, 1 Ta at 3.22, 2 Ta at 3.85", "height_over_the_clean_slab's_outermost_atom_A": 0.89, "most_displaced_atom_of_the_slab": "H, by 0.75 Å", "adatom's_Bader_charge_e": 0.58, "adatom's_Hirshfeld_moment_muB": 0.0, "change_in_the_work_function_eV": 0.17, "adatom's_rough_share_of_the_motion_along_the_path": 0.79, "atoms_around_the_adatom_A": "In 0.00 0.00 0.00; N -1.31 0.72 -1.82; N 1.28 -0.78 -1.82; H 1.94 -1.02 -1.07; H -1.85 1.17 -1.07; H 1.36 2.36 -0.86; H -1.36 -2.36 -0.88; N 1.28 2.22 -1.87; N -1.28 -2.22 -1.89; Ta 0.43 0.75 -3.10; Ta -2.11 -0.74 -3.14; Ta 0.42 -2.19 -3.14; H -3.82 -0.75 -0.88; H 1.27 -3.69 -0.88; H -1.28 3.69 -0.89; H 3.84 0.74 -0.89"}, "other site 1": {"energy_over_the_lowest_site_eV": 0.023, "nearest_neighbours_A": "1 H at 2.42, 2 H at 2.43, 3 N at 2.52, 1 Ta at 3.06", "height_over_the_clean_slab's_outermost_atom_A": 0.86, "most_displaced_atom_of_the_slab": "H, by 0.56 Å", "adatom's_Bader_charge_e": 0.54, "adatom's_Hirshfeld_moment_muB": 0.0, "change_in_the_work_function_eV": 0.16, "atoms_around_the_adatom_A": "In 0.00 0.00 0.00; H 1.13 -1.94 -0.91; H -2.25 0.00 -0.91; H 1.12 1.95 -0.91; N 0.88 -1.52 -1.81; N -1.75 0.00 -1.81; N 0.88 1.52 -1.81; Ta 0.00 0.00 -3.06; H -1.71 -2.96 -0.86; H 3.42 0.00 -0.86; H -1.71 2.97 -0.86; N -1.70 -2.94 -1.88; N 3.40 0.00 -1.88; N -1.70 2.95 -1.88"}, "structure with a surface bond to H opened": {"found": "Apart from the search, by a relaxation that began with the atom inside such a bond. Here one N–H bond has gone from 1.02 to 3.19 Å, with that H 1.89 Å from the adatom. Any other method relaxed this structure.", "nearest_neighbours_A": "1 H at 1.89, 1 N at 2.21, 1 H at 3.02, 1 H at 3.03, 1 H at 3.21, 1 H at 3.22, 1 H at 3.27, 1 H at 3.28, 2 N at 3.55, 1 N at 3.65, 1 N at 3.66, 1 Ta at 3.70, 2 N at 3.78, 1 Ta at 3.82, 1 Ta at 3.83", "height_over_the_clean_slab's_outermost_atom_A": 1.13, "most_displaced_atom_of_the_slab": "H, by 2.47 Å, with its neighbours 1 In at 1.89 Å", "adatom's_Hirshfeld_moment_muB": 0.0, "atoms_around_the_adatom_A": "In 0.00 0.00 0.00; H 1.87 0.00 0.25; N -0.18 -0.01 -2.20; H 2.43 1.39 -1.14; H 2.43 -1.40 -1.14; H -0.20 3.00 -1.13; H -0.20 -3.01 -1.13; H -2.70 1.46 -1.14; H -2.70 -1.47 -1.14; N 2.39 1.48 -2.16; N 2.39 -1.50 -2.16; N -0.18 2.94 -2.15; N -0.18 -2.96 -2.15; Ta 1.50 -0.01 -3.38; N -2.73 1.47 -2.16; N -2.73 -1.48 -2.16; Ta -1.02 1.45 -3.39; Ta -1.02 -1.46 -3.39"}}, "clean_surface": {"work_function_eV": {"rev-vdW-DF2": 3.18, "r²SCAN+rVV10": 2.89, "RPBE": 2.87}, "top_layer's_d_band_centre_from_the_Fermi_level_eV": {"rev-vdW-DF2": {"Ta": 2.07}}, "largest_Hirshfeld_moment_of_an_atom_muB": {"rev-vdW-DF2": 0.0, "r²SCAN+rVV10": 0.32, "RPBE": 0.0}}, "free_atom": {"moment_muB": {"rev-vdW-DF2": 1.0, "r²SCAN+rVV10": 1.0, "RPBE": 1.0}}, "notes_on_the_results": {"doubts": ["The search's lowest site opens no bond of the surface's caps. A separate start, with the atom inside one of the surface's bonds to H, ended with one N–H bond open, 1.26 eV higher in rev-vdW-DF2. That is only a local minimum, and other such structures, which can be far lower, weren't sought.", "For the saddle of the hop, other site 1 and clean slab, the program warned in r²SCAN+rVV10 that a lower magnetic order may exist.", "The clean slab is magnetic in r²SCAN+rVV10 (up to 0.32 μB on an atom), but not in rev-vdW-DF2 and RPBE. That magnetism may be an error of the functional, which its values then carry."]}, "run_times": ["r²SCAN+rVV10 relaxation of a clean slab (108 atoms): 7,607 s on 16 vCPUs (AMD EPYC).", "rev-vdW-DF2 relaxation of a clean slab, 2 runs (108 atoms): 105 to 492 s each on 16 vCPUs (AMD EPYC).", "search for sites and paths on the learned potential PET-MAD-S v1.6.0 (109 atoms): 201 s on 8 vCPUs (Intel Xeon).", "rev-vdW-DF2 single points that steer the search in the DFT code, 2 runs (109 atoms): 18 to 24 s each on one H100.", "search for sites and paths on the learned potential PET-OMat-S v1.0.0, corrected to the DFT points so far, 4 runs (109 atoms): 90 to 160 s each on 8 vCPUs (AMD EPYC, Intel Xeon).", "rev-vdW-DF2 points that settle a minimum, and its search for lower states, in the DFT code, 3 runs (109 atoms): 43 to 63 s each on one H100.", "rev-vdW-DF2 points that settle a saddle, and its search for lower states, in the DFT code (109 atoms): 50 s on one H100.", "search for sites between the caps, on the learned potential PET-MAD-S v1.6.0 (109 atoms): 99 s on 16 vCPUs (AMD EPYC).", "search for sites between the caps, on the learned potential PET-OMat-S v1.0.0 (109 atoms): 58 s on 16 vCPUs (AMD EPYC).", "rev-vdW-DF2 single point of a clean slab, with the search for lower states, in the DFT code (108 atoms): 520 s on 16 vCPUs (AMD EPYC).", "rev-vdW-DF2 states of a free atom in the DFT code (1 atoms): 142 s on 8 vCPUs (AMD EPYC).", "r²SCAN+rVV10 points that settle a minimum, and its search for lower states, in the DFT code, 3 runs (109 atoms): 151 to 202 s each on one H100.", "RPBE relaxation of a clean slab, 2 runs (108 atoms): 105 to 1,161 s each on 16 vCPUs (AMD EPYC).", "RPBE points that settle a minimum, and its search for lower states, in the DFT code, 3 runs (109 atoms): 44 to 56 s each on one H100.", "rev-vdW-DF2 single points for the adatom's vibrations in the DFT code, 2 runs (109 atoms): 32 to 34 s each on one H100.", "r²SCAN+rVV10 single point of a clean slab, with the search for lower states, in the DFT code (108 atoms): 3,255 s on 16 vCPUs (AMD EPYC).", "r²SCAN+rVV10 states of a free atom in the DFT code (1 atoms): 201 s on 8 vCPUs (AMD EPYC).", "r²SCAN+rVV10 points that settle a saddle, and its search for lower states, in the DFT code (109 atoms): 295 s on one H100.", "RPBE single point of a clean slab, with the search for lower states, in the DFT code (108 atoms): 1,010 s on 16 vCPUs (AMD EPYC).", "RPBE states of a free atom in the DFT code (1 atoms): 85 s on 8 vCPUs (Intel Xeon).", "RPBE points that settle a saddle, and its search for lower states, in the DFT code (109 atoms): 57 s on one H100."]}